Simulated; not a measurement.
{"title": "Ge₂H₆(g) → Ge₂H₅* + H*, at two neighbouring atoms of a step's edge (bare Si and bare Si) on otherwise H-covered Si(001)-2×1 with unrebonded SB steps", "sort": "dissociative adsorption", "process": "epitaxy on Si from the vapour, or its doping, pretreatment or contamination", "equation": "Ge₂H₆(g) → Ge₂H₅* + H*", "surface": "H-covered Si(001)-2×1 with unrebonded SB steps: a strip of the top layer, three dimers long, that repeats every eight surface spacings. The steps cross its dimer rows, and each atom of their edges keeps a dangling bond. Each dangling bond bears H, except at the reacting site. The site is two neighbouring atoms of a step's edge (Si and Si), which are bare. What it costs to uncover a site isn't counted. In the equation, * marks a group on the surface.", "molecules": ["digermane"], "series": [{"series": "dissociative adsorption, as the face changes (reaction: Ge₂H₆(g) → Ge₂H₅* + H*; crystal: Si; cover of the other sites: H)", "what_changes": "the face", "here": "(001)-2×1 with unrebonded SB steps, at two neighbouring atoms of a step's edge (bare Si and bare Si)"}, {"series": "dissociative adsorption, as the reaction changes (crystal: Si; face: (001)-2×1 with unrebonded SB steps; cover of the other sites: H; at two neighbouring atoms of a step's edge (bare Si and bare Si))", "what_changes": "the reaction", "here": "Ge₂H₆(g) → Ge₂H₅* + H*"}], "method": {"slab": "The slab has 7 atomic layers, and was built at the bulk's r²SCAN+rVV10 lattice constants. Its lowest two layers are held, as is the underside's ending of H. The top's reconstruction and cover were chosen, and weren't tested against others. For this record DFT relaxed all but the 128 held atoms of the slab's 302 (Si₂₀₄H₉₈), in a periodic cell of 15.37 by 30.75 Å at 90° (4.73 nm²) that is 27.5 Å high.", "dft": "Plane-wave PAW DFT in our DFT code, with a cutoff of 510 eV (around which the plane waves fade out), the single k-point (0.25, 0.25), Gaussian smearing of 0.02 eV and a dipole correction. Each gas is one molecule in a box, at the same cutoff. Structures were converged on r²SCAN+rVV10's own forces, to 0.03 eV/Å unless a doubt says otherwise, by our optimiser, in which a learned potential only chooses the next point. Each energy is then a single point with a search for lower electronic states, magnetic ones included. The values in HSE06-D3(BJ), rev-vdW-DF2 and RPBE are such single points on r²SCAN+rVV10's structures, and not those methods' own minima or saddles. RPBE has no dispersion term, so can put a state that dispersion binds, as it does a large adsorbed molecule, far too high.", "search": "Paths were searched with the potential PET-MAD (PET-MAD-S 1.6, learned from r²SCAN without spin), with D3(BJ) added. From 2 choices of reacting atoms it relaxed 105 poses with the bonds half made, tried to climb from 11 of them to saddles, and drove the bonds from 10 other starts, and found 10 paths, repeats included. DFT puts this surface lowest with parallel spins on its two bare atoms, but the potential knows no spin and searched on the closed shell's structure, so a radical's route could have been missed. 3 of the lowest paths were then tried in DFT. The record gives one that runs downhill from the gas if there is one, and otherwise the lowest, preferring those without side reactions. Each saddle has a negative curvature in DFT, and was followed down on both sides. A lower path, or another reaction altogether, may exist. Any barrier between the gas and the path's start wasn't searched for in DFT.", "zero_point_terms": "They are harmonic, from the vibrations of 17 atoms at and around the reacting bonds, with all the others held. Each is for r²SCAN+rVV10's own states, and needn't suit a method whose value is between others."}, "known_errors": ["This sort of step missed our check against measurements. Against 3 measured activation energies of hydrides' and HCl's sticking on Si(001) and Ge(001), with zero-point terms added and the lowest of our mechanisms for each, r²SCAN+rVV10 was off by 0.33 eV on average (98% of their mean size), and too low in each. On the same structures the error was 0.26 eV (77%) in HSE06-D3(BJ), 0.21 eV (62%) in rev-vdW-DF2, 0.19 eV (57%) in RPBE. An apparent activation energy of sticking is only a rough measure of the saddle's energy from the gas.", "In 94 random steps of this kind, a second search with two to four times the tries found a path more than 0.1 eV lower, or one with no barrier, in 6, where barriers averaged 1.0 eV. Six slower ones hadn't ended, and neither search can find a mechanism that wasn't among its routes.", "On our structures, mostly of non-metals, VASP's single points repeated 133 of r²SCAN+rVV10's barriers to 0.008 eV on average (1% of their mean size), and 159 reaction energies to 0.012 eV (1%). A finer k-mesh moved such values by under 0.01 eV on average (under 1%), and by 0.17 eV at most.", "Energies are electronic ones, extrapolated to no smearing, with no zero-point, thermal or entropy terms and no spin–orbit coupling. They hold for this slab and coverage, and the slab's size wasn't varied for this case."], "doubts": ["Some of these results are doubtful; see the notes after them."], "reacting_bonds": {"site_and_mechanism": "Ge₂H₅ goes to a surface Si atom and H to the other", "bonds_to_form": ["Ge304–Si28", "H305–Si27"], "bonds_to_break": ["Ge304–H305"]}, "outcome": "One saddle was found on the path.", "values": [{"quantity": "barrier", "definition": "The energy of the saddle less that of the adsorbed complex. The path itself starts 0.06 eV above the latter, and no barrier between those two was calculated. In rev-vdW-DF2 and RPBE, another of the path's saddles or minima gives a larger value, which is the one given.", "eV": {"r²SCAN+rVV10": 0.14, "HSE06-D3(BJ)": 0.16, "rev-vdW-DF2": 0.07, "RPBE": 0.07}, "agreement": "The slab's 3 methods with dispersion span 0.09 eV, or 64% of r²SCAN+rVV10's value.", "zero_point_term_to_add_eV": {"r²SCAN+rVV10": -0.05}}, {"quantity": "saddle's energy from the gas", "definition": "The energy of the saddle less that of the reactants apart. It's negative where the saddle lies below the gas's level.", "eV": {"r²SCAN+rVV10": -0.25, "HSE06-D3(BJ)": -0.45, "rev-vdW-DF2": -0.47, "RPBE": 0.41}, "agreement": "The slab's 3 methods with dispersion agree on the sign, and span 0.22 eV, or 88% of r²SCAN+rVV10's value. RPBE, without dispersion, has the opposite sign to r²SCAN+rVV10.", "zero_point_term_to_add_eV": {"r²SCAN+rVV10": -0.04}}, {"quantity": "reverse barrier", "definition": "The energy of the saddle less that of the path's end.", "eV": {"r²SCAN+rVV10": 2.36, "HSE06-D3(BJ)": 2.4, "rev-vdW-DF2": 2.14, "RPBE": 2.17}, "agreement": "The slab's 3 methods with dispersion span 0.26 eV, or 11% of r²SCAN+rVV10's value.", "zero_point_term_to_add_eV": {"r²SCAN+rVV10": -0.08}}, {"quantity": "largest rise", "definition": "Each method's own largest rise from one state to a later one, between the reactants and the products, among the states that it calculated. In r²SCAN+rVV10 it's from the adsorbed complex to the saddle.", "eV": {"r²SCAN+rVV10": 0.14, "HSE06-D3(BJ)": 0.16, "rev-vdW-DF2": 0.07, "RPBE": 0.41}, "agreement": "The slab's 3 methods with dispersion span 0.09 eV, or 64% of r²SCAN+rVV10's value.", "zero_point_term_to_add_eV": {"r²SCAN+rVV10": -0.05}}, {"quantity": "adsorption energy", "definition": "The energy of the adsorbed complex less that of the reactants apart. It's negative where the gas binds, before it reacts. Only places near the reacting sites were searched.", "eV": {"r²SCAN+rVV10": -0.39, "HSE06-D3(BJ)": -0.61, "rev-vdW-DF2": -0.38, "RPBE": 0.38}, "agreement": "The slab's 3 methods with dispersion agree on the sign, and span 0.23 eV, or 59% of r²SCAN+rVV10's value. RPBE, without dispersion, has the opposite sign to r²SCAN+rVV10.", "zero_point_term_to_add_eV": {"r²SCAN+rVV10": 0.01}}, {"quantity": "reaction energy", "definition": "The energy of the path's end less that of the reactants apart. It's negative where the step releases energy. The product is the minimum in which this path ends, and may not be the lowest.", "eV": {"r²SCAN+rVV10": -2.61, "HSE06-D3(BJ)": -2.85, "rev-vdW-DF2": -2.61, "RPBE": -1.75}, "agreement": "The slab's 3 methods with dispersion agree on the sign, and span 0.24 eV, or 9% of r²SCAN+rVV10's value. RPBE, without dispersion, has the same sign as r²SCAN+rVV10.", "zero_point_term_to_add_eV": {"r²SCAN+rVV10": 0.04}}], "rate_constants": {"about": "log₁₀ of rates in s⁻¹ over one saddle at one site, by harmonic transition-state theory. Each takes its method's energies, and r²SCAN+rVV10's quantum vibrations of the atoms that the zero-point terms cover, with those under 50 cm⁻¹ raised to that. The spread is that of the methods with dispersion. It isn't the whole error, since tunnelling, other paths, anharmonic motion and the other atoms' entropy are left out. None is given where a barrier is too low for the theory, or from a molecule that the method binds by under 3kT. They haven't been checked against measurements, and aren't rates of growth or etching.", "tables": [{"of": "From the gas over the saddle. It's for a free site and an ideal gas at 1 Torr, and holds while adsorbed molecules mostly desorb again. None is given where they would mostly fill the site.", "rates": [{"celsius": 400, "log10_per_second": {"r²SCAN+rVV10": 3.0, "HSE06-D3(BJ)": null, "rev-vdW-DF2": null, "RPBE": -1.9}}, {"celsius": 600, "log10_per_second": {"r²SCAN+rVV10": 2.8, "HSE06-D3(BJ)": 3.9, "rev-vdW-DF2": 4.0, "RPBE": -1.1}, "spread_in_decades": 1.2}, {"celsius": 800, "log10_per_second": {"r²SCAN+rVV10": 2.6, "HSE06-D3(BJ)": 3.6, "rev-vdW-DF2": 3.7, "RPBE": -0.5}, "spread_in_decades": 1.1}, {"celsius": 1000, "log10_per_second": {"r²SCAN+rVV10": 2.6, "HSE06-D3(BJ)": 3.4, "rev-vdW-DF2": 3.4, "RPBE": -0.1}, "spread_in_decades": 0.8}]}, {"of": "From the adsorbed complex over the saddle. The molecule can desorb instead, so this doesn't rank gases by how readily they react. In rev-vdW-DF2 and RPBE another saddle or minimum gives a larger rise, so there the step is probably slower.", "rates": [{"celsius": 400, "log10_per_second": {"r²SCAN+rVV10": 11.0, "HSE06-D3(BJ)": 10.9, "rev-vdW-DF2": null, "RPBE": null}}, {"celsius": 600, "log10_per_second": {"r²SCAN+rVV10": 11.2, "HSE06-D3(BJ)": 11.1, "rev-vdW-DF2": null, "RPBE": null}}, {"celsius": 800, "log10_per_second": {"r²SCAN+rVV10": 11.3, "HSE06-D3(BJ)": 11.2, "rev-vdW-DF2": null, "RPBE": null}}, {"celsius": 1000, "log10_per_second": {"r²SCAN+rVV10": 11.4, "HSE06-D3(BJ)": 11.3, "rev-vdW-DF2": null, "RPBE": null}}]}, {"of": "Backwards from the path's end over the saddle.", "rates": [{"celsius": 400, "log10_per_second": {"r²SCAN+rVV10": -4.2, "HSE06-D3(BJ)": -4.4, "rev-vdW-DF2": -2.5, "RPBE": -2.7}, "spread_in_decades": 1.9}, {"celsius": 600, "log10_per_second": {"r²SCAN+rVV10": -0.2, "HSE06-D3(BJ)": -0.4, "rev-vdW-DF2": 1.1, "RPBE": 0.9}, "spread_in_decades": 1.5}, {"celsius": 800, "log10_per_second": {"r²SCAN+rVV10": 2.3, "HSE06-D3(BJ)": 2.1, "rev-vdW-DF2": 3.4, "RPBE": 3.2}, "spread_in_decades": 1.3}, {"celsius": 1000, "log10_per_second": {"r²SCAN+rVV10": 4.0, "HSE06-D3(BJ)": 3.9, "rev-vdW-DF2": 4.9, "RPBE": 4.8}, "spread_in_decades": 1.0}]}]}, "states": {"about": "All of these are r²SCAN+rVV10's, unless a key names another method. An atom's number is its place in the cell, and a bonded neighbour is any atom within about 1.3 times the sum of the covalent radii, which at a saddle can be a mere contact. Energies count from the surface before the step, with any arriving gas far away. An imaginary wavenumber is from DFT's curvature along a direction that the optimiser's model gave, so its size is a lower limit. Stiff vibrations are the harmonic ones above 1300 cm⁻¹, of the atoms around the reacting bonds alone. Bader's charges are left out where their basins were doubtful, and on a slab with covalent bonds between like atoms, where their signs can mislead. Löwdin's are on another scale, and are too positive by the electrons that their orbitals miss, as their mean shows. Atoms' moments are Hirshfeld's. A slab's gap and edges are those of the whole thin slab at its k-points, surface states and underside included, so they aren't the material's own. Those points omit Γ, so they can overstate even the slab's gap, and serve only to compare states. Where a molecule has no bound empty level, its LUMO is a state of its box. The dipole is the whole cell's, and is positive where its positive end is on top.", "in_order": [{"state": "the surface before the step", "is": "a minimum", "stiff_vibrations_per_cm": [2158, 2165], "bonded_neighbours_Å": {"Si27": "Si59 2.32, Si3 2.34, Si58 2.35", "Si28": "Si59 2.32, Si4 2.34, Si60 2.35"}, "loewdin_charges_e": {"Si27": 0.01, "Si28": 0.01, "mean of all atoms": 0.04}, "moments_muB": {"cell": -2.0, "Si27": -0.59, "Si28": -0.59}, "gap_eV": {"r²SCAN+rVV10": 1.11, "HSE06-D3(BJ)": 1.45}, "band_edges_from_the_vacuum_eV": {"r²SCAN+rVV10": {"highest_filled": -5.06, "lowest_empty": -3.95}, "HSE06-D3(BJ)": {"highest_filled": -5.25, "lowest_empty": -3.8}}, "dipole_e_Å": 0.43}, {"state": "the arriving gas", "is": "a molecule of Ge₂H₆", "lengths_Å": {"Ge304–H305": 1.52}, "stiff_vibrations_per_cm": [2136, 2141, 2145, 2146, 2155, 2156], "bonded_neighbours_Å": {"Ge304": "H306 1.52, H307 1.52, H305 1.52, Ge303 2.40", "H305": "Ge304 1.52"}, "loewdin_charges_e": {"Ge304": 0.28, "H305": -0.04, "mean of all atoms": 0.04}, "homo_lumo_gap_eV": {"r²SCAN+rVV10": 6.99, "HSE06-D3(BJ)": 7.16}}, {"state": "the adsorbed complex", "is": "a minimum off the path, the lowest that was found with the gas whole, which may lie at another site", "energy_eV": -0.39, "lengths_Å": {"Ge304–H305": 1.53, "Ge303–Si27": 3.62, "Ge304–Si27": 3.72}, "stiff_vibrations_per_cm": [2111, 2116, 2124, 2127, 2132, 2145, 2159, 2165], "bonded_neighbours_Å": {"Si27": "Si59 2.32, Si3 2.34, Si58 2.35", "Ge303": "H310 1.52, H309 1.53, H308 1.53, Ge304 2.41", "Ge304": "H305 1.53, H306 1.53, H307 1.53, Ge303 2.41", "H305": "Ge304 1.53"}, "loewdin_charges_e": {"Si27": 0.01, "Ge303": 0.25, "Ge304": 0.25, "H305": -0.05, "mean of all atoms": 0.04}, "moments_muB": {"cell": -2.0, "Si28": -0.58, "Si27": -0.53}, "gap_eV": {"r²SCAN+rVV10": 1.08, "HSE06-D3(BJ)": 1.42}, "dipole_e_Å": 0.44}, {"state": "the path's start", "is": "a minimum", "energy_eV": -0.33, "lengths_Å": {"Ge304–Si28": 3.87, "H305–Si27": 1.71, "Ge304–H305": 1.66}, "stiff_vibrations_per_cm": [1574, 2126, 2145, 2146, 2155, 2163, 2177, 2185], "bonded_neighbours_Å": {"Si27": "H305 1.71, Si59 2.32, Si3 2.35, Si58 2.37", "Si28": "Si59 2.34, Si4 2.38, Si60 2.39", "Ge304": "H307 1.52, H306 1.52, H305 1.66, Ge303 2.41", "H305": "Ge304 1.66, Si27 1.71"}, "loewdin_charges_e": {"Si27": 0.21, "Si28": -0.25, "Ge304": 0.39, "H305": -0.06, "mean of all atoms": 0.04}, "gap_eV": {"r²SCAN+rVV10": 0.93, "HSE06-D3(BJ)": 1.34}, "dipole_e_Å": 0.82}, {"state": "the saddle", "is": "a saddle", "energy_eV": -0.25, "lengths_Å": {"Ge304–Si28": 3.38, "H305–Si27": 1.67, "Ge304–H305": 1.76}, "angles_deg": {"H305–Ge304–Si28": 68, "Ge304–H305–Si27": 147}, "imaginary_wavenumber_per_cm": 60, "stiff_vibrations_per_cm": [1325, 2115, 2123, 2135, 2141, 2147, 2152, 2161], "bonded_neighbours_Å": {"Si27": "H305 1.67, Si59 2.31, Si3 2.35, Si58 2.36", "Si28": "Si59 2.32, Si4 2.36, Si60 2.40", "Ge304": "H307 1.52, H306 1.52, H305 1.76, Ge303 2.43", "H305": "Si27 1.67, Ge304 1.76"}, "loewdin_charges_e": {"Si27": 0.16, "Si28": -0.18, "Ge304": 0.32, "H305": -0.07, "mean of all atoms": 0.04}, "gap_eV": {"r²SCAN+rVV10": 0.95, "HSE06-D3(BJ)": 1.28}, "dipole_e_Å": 0.61}, {"state": "the path's end", "is": "a minimum", "energy_eV": -2.61, "lengths_Å": {"Ge304–Si28": 2.38, "H305–Si27": 1.5, "Ge304–H305": 4.41}, "stiff_vibrations_per_cm": [2077, 2115, 2123, 2135, 2140, 2155, 2160, 2163], "bonded_neighbours_Å": {"Si27": "H305 1.50, Si59 2.34, Si3 2.36, Si58 2.37", "Si28": "Si4 2.35, Si59 2.36, Si60 2.36, Ge304 2.38", "Ge304": "H307 1.53, H306 1.54, Si28 2.38, Ge303 2.40", "H305": "Si27 1.50"}, "loewdin_charges_e": {"Si27": 0.13, "Si28": 0.03, "Ge304": 0.13, "H305": -0.06, "mean of all atoms": 0.04}, "gap_eV": {"r²SCAN+rVV10": 1.97, "HSE06-D3(BJ)": 2.43}, "dipole_e_Å": 0.43}]}, "structures": {"about": "Positions in Å of the reacting groups and the atoms that hold them, with the vacuum along +z. The slab is periodic in its plane, so two bonded atoms may be printed a cell apart. The minima and saddles are r²SCAN+rVV10's.", "the path's start": "Si3 8.47 15.45 14.96; Si4 10.88 15.30 14.93; Si27 7.83 13.68 13.56; Si28 11.46 13.20 13.98; Si58 5.74 13.44 12.49; Si59 9.79 13.40 12.34; Si60 13.36 13.48 12.56; Ge303 6.25 11.78 17.02; Ge304 8.47 11.96 16.09; H305 8.09 12.27 14.50; H306 9.26 13.16 16.57; H307 9.33 10.72 15.96; H308 6.39 11.48 18.50; H309 5.57 13.12 16.81; H310 5.49 10.67 16.31", "the saddle": "Si3 8.43 15.43 14.96; Si4 10.84 15.34 14.94; Si27 7.83 13.63 13.59; Si28 11.37 13.28 13.90; Si58 5.73 13.44 12.50; Si59 9.72 13.43 12.28; Si60 13.36 13.45 12.57; Ge303 6.92 11.51 16.92; Ge304 9.15 11.88 16.04; H305 8.39 12.37 14.52; H306 9.83 13.02 16.79; H307 9.99 10.62 15.94; H308 6.86 10.23 17.75; H309 6.52 12.69 17.79; H310 5.95 11.40 15.75", "the path's end": "Si3 8.41 15.41 14.99; Si4 10.81 15.46 14.97; Si27 7.76 13.48 13.79; Si28 11.51 13.54 13.81; Si58 5.77 13.48 12.50; Si59 9.63 13.34 12.40; Si60 13.47 13.51 12.48; Ge303 10.14 11.46 16.98; Ge304 12.04 12.17 15.68; H305 7.74 12.28 14.69; H306 12.86 13.13 16.55; H307 12.97 11.01 15.34; H308 10.60 10.82 18.29; H309 9.28 12.68 17.31; H310 9.29 10.46 16.20"}, "notes_on_the_results": {"doubts": ["One of the potential's lowest adsorbed complexes reacted as DFT relaxed it, by this step or another, so there may be a way with no barrier, or a deeper well before the saddle.", "The total spin changes between the reactants apart and the path's start. The crossing between the spin states wasn't calculated, and may lie higher or slow the step."]}, "run_times": ["relaxations with the learned potential PET-MAD and D3(BJ) (302 atoms): 51 s on 8 vCPUs (AMD EPYC).", "r²SCAN+rVV10 relaxation in our DFT code, with the learned potential PET-MAD choosing the steps, 2 runs (302 atoms): 612 to 679 s each on 16 vCPUs (AMD EPYC).", "a run of our DFT code that needed more memory (302 atoms): 257 s on 16 vCPUs (AMD EPYC).", "r²SCAN+rVV10 single point in our DFT code, with a search for lower electronic states, 10 runs (302 to 310 atoms): 253 to 1,072 s each on 32 vCPUs (AMD EPYC).", "r²SCAN+rVV10 single point in our DFT code, with a search for lower electronic states (302 atoms): 1,069 s on 16 vCPUs (AMD EPYC).", "search for the step's paths with the learned potential PET-MAD and D3(BJ) (310 atoms): 2,155 s on 16 vCPUs (Intel Xeon).", "r²SCAN+rVV10 relaxation in our DFT code, with the learned potential PET-MAD choosing the steps, 6 runs (302 to 310 atoms): 619 to 2,610 s each on 32 vCPUs (AMD EPYC, Intel Xeon).", "r²SCAN+rVV10 relaxation of a molecule in our DFT code, with the learned potential PET-MAD choosing the steps (8 atoms): 21 s on 8 vCPUs (AMD EPYC).", "r²SCAN+rVV10 single point of a molecule in our DFT code, with a search for lower electronic states (8 atoms): 20 s on 8 vCPUs (AMD EPYC).", "r²SCAN+rVV10 search for saddles and their ends in our DFT code, with the learned potential PET-MAD choosing the steps (310 atoms): 10,549 s on 32 vCPUs (AMD EPYC).", "rev-vdW-DF2 single point of a molecule in our DFT code, with a search for lower electronic states (8 atoms): 14 s on 8 vCPUs (AMD EPYC).", "RPBE single point of a molecule in our DFT code, with a search for lower electronic states (8 atoms): 6 s on 8 vCPUs (AMD EPYC).", "HSE06-D3(BJ) single point of a molecule in our DFT code, with a search for lower electronic states (8 atoms): 18 s on 8 vCPUs (AMD EPYC).", "rev-vdW-DF2 single point in our DFT code, with a search for lower electronic states (302 atoms): 526 s on 32 vCPUs (AMD EPYC).", "RPBE single point in our DFT code, with a search for lower electronic states (302 atoms): 393 s on 32 vCPUs (Intel Xeon).", "HSE06-D3(BJ) single point in our DFT code, with a search for lower electronic states (302 atoms): 43 s on one H200.", "rev-vdW-DF2 single points on 4 structures in our DFT code, with a search for lower electronic states (310 atoms): 1,364 s on 32 vCPUs (Intel Xeon).", "RPBE single points on 4 structures in our DFT code, with a search for lower electronic states (310 atoms): 765 s on 32 vCPUs (AMD EPYC).", "HSE06-D3(BJ) single points on 4 structures in our DFT code, with a search for lower electronic states (310 atoms): 226 s on one H100.", "r²SCAN+rVV10 force constants by finite differences in our DFT code, 2 runs (302 to 310 atoms): 2,701 to 4,446 s each on 32 vCPUs (AMD EPYC).", "r²SCAN+rVV10 force constants by finite differences in our DFT code, 3 runs (310 atoms): 5,150 to 6,164 s each on 16 vCPUs (AMD EPYC, Intel Xeon).", "r²SCAN+rVV10 force constants by finite differences in our DFT code (8 atoms): 106 s on 8 vCPUs (AMD EPYC)."]}